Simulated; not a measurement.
{"formula": "CdZrCl6", "space_group": "P-31m", "property": "spin–orbit splittings at the band edges", "method": {"name": "r²SCAN with spin–orbit coupling", "program": "dft", "known_error": "In our tests on 11 semiconductors with no atom heavier than tellurium, r²SCAN's split-off energies were typically 5% under the measured ones (in Carrier and Wei, arXiv:cond-mat/0403409), while its gaps are usually too narrow, and its spin splittings have had only one test against measurement (Sakano et al., arXiv:1205.3005)."}, "notes": ["The bands, and so the gap, were made self-consistent with spin–orbit coupling, with no atom moved.", "The crystal has an inversion, which with time reversal keeps every level twofold, so no band's spins are split.", "The remaining notes are on the crystal's structure and ground state.", "The gap of a halide in r²SCAN+rVV10 is typically 25 to 35% too narrow, by our tests."], "values": {"r²SCAN_gap_without_the_coupling_eV": 3.63, "r²SCAN_gap_with_the_coupling_eV": 3.62, "valence_top_at": "K", "conduction_bottom_at": "K", "valence_spin_splitting_meV": 0, "valence_spin_splitting_coefficient_α_eV_Å": 0, "conduction_spin_splitting_meV": 0, "conduction_spin_splitting_coefficient_α_eV_Å": 0}, "structure": {"cell": {"a": 6.252, "c": 6.505}, "sites": [["Cd", "1a", 0, 0, 0], ["Zr", "1b", 0, 0, 0.5], ["Cl", "6k", 0.3166, 0, 0.2692]], "relaxed_in": "r²SCAN+rVV10", "starting_structure": "a calculated one from the Alexandria database"}, "ground_state": {"method": "r²SCAN+rVV10", "program": "dft", "energy_above_hull_meV_per_atom": 62, "magnetic_order": "none"}, "notes_on_the_results": {"notes": ["Without the coupling, neither edge is a threefold level that lies clear of the other bands, so no split-off energy is given.", "The remaining notes are on the crystal's structure and ground state.", "The crystal's relaxation began in space group C2/m with 8 atoms in the primitive cell, and ended within 0.03 Å of the higher symmetry of space group P-31m."]}, "run_times": {"this_property": ["r²SCAN single point, 2 runs (8 atoms): 8 s (45 k-points) and 20 s (180 k-points) on 4 vCPUs (Intel Xeon).", "r²SCAN single point with band energies, 3 runs (8 atoms, 45 k-points): from 11 s (bands at 34 k-points) to 15 s (bands at 25 k-points) on 4 vCPUs (Intel Xeon), summing to 40 s.", "r²SCAN+SOC single point with band energies (8 atoms, 45 k-points, with a search for the band edges over many further k-points): 8 s on 16 vCPUs (AMD EPYC).", "Together these used 6.7 vCPU-minutes."]}}